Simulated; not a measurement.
{"formula": "ZnAlSbTe", "space_group": "R3m", "property": "surface energy and band edges", "of": {"face": "(0 0 0 1)", "terminations": ["half a plane of Zn, with Sb at 2.60 Å beneath it as cut", "half a plane of Zn, with Te at 0.93 Å beneath it as cut"]}, "method": {"name": "r²SCAN+rVV10 on a slab, with HSE06 for the band edges that are marked so", "program": "dft", "known_error": "We haven't tested such a face's values against measurement."}, "notes": ["The surface stress is rough: in our test on one face of a metal, it went from 0.8 to 1.9 N/m with the mesh and the thickness.", "The cut leaves half of one plane on each side, and a face that ends in a whole plane can have very different values.", "The cut breaks 9.2 Zn–Te (2.67 Å) and 3.1 Zn–Sb (2.60 Å) bonds per nm², for the two new faces together.", "The slab's two sides differ, so its energy and stress are their means, and any pair of numbers is in the order of the terminations.", "The slab is bare and stoichiometric. A learned potential (PET-OMat) chose its cut and starting positions, from which r²SCAN+rVV10 relaxed it, with its middle held. A reconstruction may have been missed.", "The remaining notes are on the crystal's structure and ground state.", "The gap in r²SCAN+rVV10 is typically 20 to 30% too narrow, by our tests.", "With spin–orbit coupling a gap in r²SCAN+rVV10 is usually too narrow, so it needn't be nearer the real one than the gap without."], "caution": "Some of these results are doubtful; see the notes after them.", "values": {"mean_surface_energy_J_per_m2": 0.91, "ionisation_energy_eV": null, "electron_affinity_eV": null, "mean_tensile_surface_stress_averaged_over_directions_N_per_m": 0.5, "outer_atoms_move_out_from_slab_middle_A": [{"Zn": -1.31}, {"Zn": -0.91}]}, "structure": {"cell": {"a": 4.33, "c": 21.197}, "sites": [["Zn", "3a", 0, 0, 0], ["Al", "3a", 0, 0, 0.4969], ["Sb", "3a", 0, 0, 0.1229], ["Te", "3a", 0, 0, 0.6225]], "relaxed_in": "r²SCAN+rVV10", "starting_structure": "a calculated one from the Alexandria database", "slab": {"atoms": 24, "thickness_A": 21.2, "surface_cell": {"a": 4.33, "b": 7.5, "gamma": 90.0}}}, "ground_state": {"method": "r²SCAN+rVV10", "program": "dft", "energy_above_hull_meV_per_atom": 9, "magnetic_order": "none"}, "notes_on_the_results": {"notes": ["Once relaxed, the slab seems to have an electric field inside, which tilts its levels from one face to the other. So its levels are unreliable, and aren't given as values.", "Relaxing forms new Zn–Sb bonds of 2.73 Å in place of severed ones.", "It moves Zn atoms by up to 2.8 Å, so the values are of a face that has rearranged, and may no longer end as it was cut.", "The slab has no gap, because its faces have states of their own or charge passes between them. Moments or a larger reconstruction could open a gap and lower the energy.", "The values leave out spin–orbit coupling, which takes the crystal's gap from 1.63 to 1.41 eV, and can move both band edges."]}, "run_times": {"this_property": ["The learned potential PET-OMat, first guess at the structure, which DFT may not use (4 atoms): 11 s on 4 vCPUs (Intel Xeon).", "The learned potential PET-OMat, screening and relaxations of candidate slabs, 3 runs (at most 128 atoms): from 25 s (1 face) to 2.2 min (12 faces) on 16 vCPUs (AMD EPYC), summing to 3.1 min.", "r²SCAN+rVV10 relaxation in a fixed cell, 4 runs (cell with vacuum): from 33 s (16 atoms, 12 k-points, 5 steps) to 84 s (28 atoms, 9 k-points, 4 steps) on 4 vCPUs, summing to 4.0 min.", "r²SCAN+rVV10 relaxation in a fixed cell, 4 runs (cell with vacuum): from 36 s (16 atoms, 45 k-points, 6 steps) to 65 s (24 atoms, 45 k-points, 5 steps) on 16 vCPUs (AMD EPYC), summing to 3.3 min.", "r²SCAN+rVV10 single point, 13 runs: from 8 s (4 atoms, 108 k-points) to 7.2 min (24 atoms, 104 k-points, cell with vacuum) on 4 vCPUs, summing to 16 min.", "r²SCAN+rVV10 single point, 6 runs (cell with vacuum): from 27 s (24 atoms, 15 k-points) to 2.1 min (24 atoms, 104 k-points) on 16 vCPUs (AMD EPYC), summing to 6.7 min.", "r²SCAN+rVV10 single point with band energies, 2 runs (cell with vacuum): 64 s (40 atoms, 9 k-points, bands at 20 k-points) and 2.5 min (24 atoms, 104 k-points, bands at 35 k-points) on 16 vCPUs (AMD EPYC).", "r²SCAN+rVV10 single point with band energies, 2 runs (4 atoms, bands at 1 k-point): 3 s (108 k-points) and 4 s (64 k-points) on 4 vCPUs.", "HSE06 single point (4 atoms, 108 k-points): 10 s on 16 vCPUs (AMD EPYC).", "HSE06 single point, 3 runs (cell with vacuum): from 5.7 min (28 atoms, 4 k-points) to 7.9 min (16 atoms, 15 k-points) on 16 vCPUs (AMD EPYC), summing to 20 min.", "Together these used 11 vCPU-hours.", "These runs were for 3 cuts of its faces together."]}}